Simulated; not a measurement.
{"formula": "Cs2FeF5", "space_group": "P4/mmm", "property": "relaxed structure and formation energy", "method": {"name": "r²SCAN+U (U = 2.5 eV on Fe)", "program": "dft", "known_error": "On oxides and halides with a U in our tests, it missed measured formation enthalpies by 0.03 eV per atom and volumes by 1% on average. Its competing phases and elements may have used any of our builds. Put on one zero, their energies agreed within 0.13 meV per atom in nine of ten, but about one magnetic run in fifty ended in another state."}, "notes": ["A learned potential took the relaxation's first steps, and DFT finished it. No distortion of lower symmetry was looked for, except any that an order of spins or orbitals brings, so the crystal may be unstable against one.", "The hull is built from a list of measured and predicted phases of these elements, in the same method. Most of those were relaxed by a learned potential and then loosely by DFT, which in a few left the potential's cell as it was.", "The energies of the metals with a U, and of O₂, F₂ and Cl₂, each have a shift that is fitted to measured formation enthalpies.", "In our tests on fluorides of Cr and Co, the method favoured the metal's higher valence by about 0.2 eV per metal atom, which bears on the energy above the hull.", "A label such as F1 counts that element's sites, in the structure's order.", "The formation energy is relative to bcc Cs, Fe's fitted energy and F₂'s fitted energy.", "Its gap is called direct or indirect in the zone of the magnetic cell, which is twice as large as the crystal's primitive cell and folds its bands.", "In our tests on five chlorides and bromides, the gap in r²SCAN with a U was up to 1.5 eV too narrow. We have tested no fluoride, whose gap may be several eV too narrow.", "r²SCAN+U can choose the wrong magnetic order, or give one to a crystal that really has none."], "values": {"formation_energy_eV_per_atom": -2.912, "energy_above_hull_meV_per_atom": 0, "band_gap_eV": 3.56, "gap_is_direct": false, "least_direct_gap_eV": 3.58, "density_g_per_cm3": 3.95, "volume_Å3_per_atom": 21.9, "magnetic_order": "antiferromagnetic", "kind_of_order_is_decided_in_this_method": true, "net_moment_μB_per_formula_unit": 0.0, "dimensions_of_bonding": 3, "is_polar": false, "nearest_neighbours_Å": {"Fe–F": 1.92, "Cs–F": 3.11}, "neighbours": {"Cs": "10 F (8 at 3.11 and 2 at 3.30 Å)", "Fe": "6 F (4 at 1.92 and 2 at 2.01 Å) [FeF₆ octahedron]", "F1": "2 Fe at 2.01 Å (180° apart) and 4 Cs at 3.30 Å", "F2": "1 Fe at 1.92 Å and 4 Cs at 3.11 Å"}, "shortest_distances_of_other_pairs_Å": {"Cs–Fe": 3.86}, "lowest_mixture_of_other_formulas": [{"formula": "Cs3Fe2F9", "space_group": "P6_3/mmc", "share_of_atoms": 0.583, "formation_energy_eV_per_atom": -2.887, "structure_is_from": "the Materials Project"}, {"formula": "Cs3FeF6", "space_group": "P2_1/c", "share_of_atoms": 0.417, "formation_energy_eV_per_atom": -2.923, "structure_is_by_analogy": true}], "energy_above_that_mixture_meV_per_atom": -10}, "structure": {"cell": {"a": 6.595, "c": 4.028}, "sites": [["Cs", "2e", 0, 0.5, 0.5], ["Fe", "1a", 0, 0, 0], ["F", "1b", 0, 0, 0.5], ["F", "4j", 0.2058, 0.2058, 0]], "relaxed_in": "r²SCAN+U (U = 2.5 eV on Fe)", "before_relaxation": {"source": "a calculated one from the Open Quantum Materials Database", "space_group": "P4/mmm", "cell": {"a": 6.253, "c": 4.032}, "sites": [["Cs", "2e", 0, 0.5, 0.5], ["Fe", "1a", 0, 0, 0], ["F", "1b", 0, 0, 0.5], ["F", "4j", 0.2183, 0.2183, 0]]}}, "notes_on_the_results": {"notes": ["Through its 6 F, Fe shares corners with 2 Fe (Fe–F–Fe 180°). That count leaves out Cs.", "Another structure of this formula, one from the Materials Project in space group Pnma, lies 5 meV per atom below the crystal, which counts as a tie, and its volume is about 15% smaller.", "The relaxed crystal is itself among the listed phases, one built by analogy with a form of Cs₂MnF₅.", "Occupations of the d shells' natural orbitals, out of 1 for each spin, with U = 2.5 eV on Fe: Fe, majority 0.99 × 5 and minority 0.23, 0.18, 0.09, 0.08 × 2."]}, "run_times": {"relaxation_and_ground_state": ["The learned potential PET-OMat, first guess at the structure, which DFT may not use (8 atoms): 9 s on 4 vCPUs (Intel Xeon).", "r²SCAN+U single point, 15 runs: from 3 s (8 atoms, 45 k-points, light settings) to 19 s (16 atoms, 5×5×5 k-mesh, spin-polarised) on 4 vCPUs, summing to 2.5 min.", "r²SCAN+U relaxation (8 atoms, 48 k-points, spin-polarised, 5 steps): 11 s on 4 vCPUs (AMD EPYC).", "r²SCAN+U relaxation (16 atoms, 5×5×5 k-mesh, spin-polarised, 4 steps): 10 s on 16 vCPUs (AMD EPYC).", "r²SCAN+U single point with band energies, 2 runs (16 atoms, 5×5×5 k-mesh, spin-polarised): 12 s (bands at 40 k-points) and 14 s (bands at 38 k-points) on 16 vCPUs (AMD EPYC).", "Together these used 21 vCPU-minutes."]}}